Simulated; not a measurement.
{"formula": "CaP", "space_group": "P-6m2", "property": "refractive index and optical absorption", "method": {"name": "r²SCAN by independent particles, moved to HSE06's gap, without excitons, local fields, phonons or spin–orbit coupling", "program": "dft", "known_error": "In our tests on 54 crystals with direct gaps over 1.2 eV, it missed the refractive index measured below the gap by 3% on average, while Abbe numbers were about a quarter too high, and absorption near the edge was often only half the measured."}, "notes": ["Local fields, which are strong in a molecule or a molecular ion, would lower the index most along its bonds, and can halve the birefringence."], "caution": "Some of these results are doubtful; see the notes after them.", "structure": {"cell": {"a": 4.469, "c": 5.609}, "sites": [["Ca", "1a", 0, 0, 0], ["Ca", "1d", "1/3", "2/3", 0.5], ["P", "2i", "2/3", "1/3", 0.2093]], "relaxed_in": "r²SCAN", "starting_structure": "a calculated one from the Alexandria database"}, "values": {"refractive_index_at_long_wavelengths": 2.79, "electronic_permittivity": 7.8, "refractive_index_at_589_nm": 3.49, "refractive_index_at_589_nm_by_polarisation": {"across c": 2.8, "along c": 4.56}, "birefringence_at_long_wavelengths": 0.801, "birefringence_at_589_nm": 1.757, "abbe_number": null, "onset_of_direct_absorption_at_1_per_μm_eV": 2.1, "onset_above_band_gap_eV": 1.15, "onset_of_direct_absorption_at_10_per_μm_eV": 2.26, "direct_absorption_at_589_nm_per_μm": 1.0, "efficiency_of_an_ideal_solar_cell_0.5_μm_thick_by_direct_absorption_percent": 8.5}, "ground_state": {"method": "r²SCAN", "program": "dft", "energy_above_hull_meV_per_atom": 42, "magnetic_order": "none"}, "notes_on_the_results": {"notes": ["Every transition is moved up by 0.24 eV, which makes the least direct gap 1.76 eV, as in HSE06. The band gap in HSE06 is 0.95 eV, and without phonons nothing is absorbed between the two.", "The transition across r²SCAN's least direct gap, at A, is weak: its Kane energy 2|p|²/m is 0.21 eV, as a mean over polarisations (0.32 across c and 0.00 along c). That is summed over the 2 transitions within about 0.03 eV of the lowest. The first transition at that point whose mean Kane energy is 1 eV or more lies 1.12 eV higher.", "Direct absorption that is under 1 per μm, but can still matter in a thick piece, begins at the least direct gap of 1.76 eV.", "The polarisations' onsets lie close together: their spread, from where one reaches 1 per μm to where all do, is 0.02 eV.", "Up to 9 eV, the mean ε₂, smoothed by 0.1 eV, has peaks of 4.8 at 2.5 eV, 14 at 3.2 eV, 9.5 at 4.6 eV and 10 at 5.4 eV.", "Light of 589 nm lies above the direct gap, so the index there is the real part of a complex one, which we haven't tested and which can change fast with the wavelength. The mean index rises by 0.0746 from 656 to 486 nm, for an Abbe number of 33.5, which doesn't count, since the crystal absorbs at or near those wavelengths.", "Sunlight (AM1.5G) offers 50.8 mA/cm² above the band gap of 0.95 eV, of which a film 500 nm thick on a mirror, with no reflection at its front, absorbs 14.6 by direct transitions. With only the radiative loss of a perfect absorber with that gap, a film's efficiency would be 8.5%. With so indirect a gap a real film also absorbs with a phonon's help, as silicon does, and could be far more efficient.", "The onsets share the error of HSE06's gap. In our tests on 27 semiconductors to which it gave under 1 eV, HSE06 missed the measured gap by 0.2 eV on average.", "The remaining notes are on the crystal's structure and ground state.", "The crystal lies 42 meV per atom above another structure of this formula, one from the Materials Project in space group P-62m.", "At its size, the gap in r²SCAN is typically 20 to 40% too narrow, by our tests, and can be under half the real one."]}, "run_times": {"this_property": ["HSE06 single point with band energies (4 atoms, 180 k-points, bands at 2 k-points): 11 s on 16 vCPUs (AMD EPYC).", "r²SCAN single point with independent-particle optics (4 atoms, 448 k-points, 44 bands, k·p interpolation between the k-points): 23 s on 4 vCPUs (AMD EPYC).", "r²SCAN single point with independent-particle optics (4 atoms, 448 k-points, 1 k-point for the optics, 18 empty bands): 7 s on 4 vCPUs (AMD EPYC).", "Together these used 4.9 vCPU-minutes."]}}